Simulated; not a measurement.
{"formula": "ZnHfN2", "space_group": "R-3m", "property": "relaxed structure and formation energy", "method": {"name": "r²SCAN", "program": "dft", "known_error": "On compounds other than oxides and halides in our tests, it missed measured formation enthalpies by 0.06 eV per atom and volumes by 1.6% on average. Its competing phases and elements may have used any of our builds. Put on one zero, their energies agreed within 0.13 meV per atom in nine of ten, but about one magnetic run in fifty ended in another state."}, "notes": ["A learned potential took the relaxation's first steps, and DFT finished it. No distortion of lower symmetry was looked for, except any that an order of spins or orbitals brings, so the crystal may be unstable against one.", "The values with spin–orbit coupling rest on a further run, with no atom moved. All the others leave it out.", "The hull is built from a list of measured and predicted phases of these elements, in the same method. Most of those were relaxed by a learned potential and then loosely by DFT, which in a few left the potential's cell as it was.", "In our tests the cohesive energies of 22 transition metals missed by 0.4 eV per atom on average, and a compound carries its elements' errors in proportion.", "The formation energy is relative to hcp Zn, hcp Hf and N₂ molecules.", "The gap in r²SCAN is typically 20 to 30% too narrow, by our tests."], "caution": "Some of these results are doubtful; see the notes after them.", "values": {"formation_energy_eV_per_atom": -1.075, "energy_above_hull_meV_per_atom": 99, "cohesive_energy_eV_per_atom": 5.43, "band_gap_eV": 1.58, "gap_is_direct": false, "least_direct_gap_eV": 2.46, "density_g_per_cm3": 8.19, "volume_Å3_per_atom": 13.79, "magnetic_order": "none", "formation_energy_with_spin_orbit_eV_per_atom": -1.073, "band_gap_with_spin_orbit_eV": 1.52, "least_direct_gap_with_spin_orbit_eV": 2.44, "dimensions_of_bonding": 3, "is_polar": false, "nearest_neighbours_Å": {"Zn–N": 1.8, "Hf–N": 2.2}, "neighbours": {"Zn": "2 N at 1.80 Å (180° apart)", "Hf": "6 N at 2.20 Å and 6 Hf at 3.33 Å [HfN₆ octahedron, angles 82 to 98°]", "N": "1 Zn at 1.80 Å and 3 Hf at 2.20 Å"}, "shortest_distances_of_other_pairs_Å": {"Zn–Zn": 3.33, "Zn–Hf": 3.46}, "lowest_mixture_of_other_formulas": [{"formula": "Hf3N4", "space_group": "Pnma", "share_of_atoms": 0.583, "formation_energy_eV_per_atom": -1.873, "structure_is_from": "the Materials Project"}, {"formula": "Zn3N2", "space_group": "Ia-3", "share_of_atoms": 0.417, "formation_energy_eV_per_atom": -0.029, "structure_is_from": "the Materials Project"}], "energy_above_that_mixture_meV_per_atom": 30}, "structure": {"cell": {"a": 3.326, "c": 17.271}, "sites": [["Zn", "3a", 0, 0, 0], ["Hf", "3b", 0, 0, 0.5], ["N", "6c", 0, 0, 0.1044]], "relaxed_in": "r²SCAN", "before_relaxation": {"source": "a calculated one from the Alexandria database", "space_group": "R-3m", "cell": {"a": 3.34, "c": 17.418}, "sites": [["Zn", "3a", 0, 0, 0], ["Hf", "3b", 0, 0, 0.5], ["N", "6c", 0, 0, 0.1049]]}}, "notes_on_the_results": {"notes": ["In a separate calculation of its elastic constants at 0 K, a strain lowered the structure's energy, so it came out mechanically unstable. These values are for it undistorted.", "Through its 6 N, Hf shares edges with 6 Hf. That count leaves out Zn.", "The crystal lies 99 meV per atom above another structure of this formula, one from the Materials Project in space group P3m1. That structure has a formation energy of −1.174 eV per atom and 12.0 Å³ per atom, and is listed with 4 atoms in its primitive cell. On its own mesh of k-points, that structure's gap is 2.6 eV in r²SCAN.", "No moments survive from a start with parallel spins.", "The band gap is indirect, from the zone-boundary point k = (0, 0, 1.5) to the zone-boundary point k = (0.5, 0, 0.5). The least direct gap lies at the zone-boundary point k = (0.5, 0, 0.5). Here k is in the reciprocal axes of the conventional cell."]}, "run_times": {"relaxation_and_ground_state": ["The learned potential PET-MAD, first guess at the structure, which DFT may not use (4 atoms): 16 s on 4 vCPUs (AMD EPYC).", "r²SCAN single point, 3 runs (4 atoms): from 5 s (108 k-points) to 8 s (864 k-points) on 4 vCPUs (AMD EPYC), summing to 20 s.", "r²SCAN relaxation (4 atoms, 196 k-points, 6 steps): 8 s on 4 vCPUs (AMD EPYC).", "r²SCAN single point with band energies, 2 runs (4 atoms, 196 k-points): 6 s (bands at 45 k-points) and 8 s (bands at 150 k-points) on 4 vCPUs (AMD EPYC).", "r²SCAN+SOC single point with band energies (4 atoms, 108 k-points, bands at 9 k-points): 7 s on 4 vCPUs (AMD EPYC).", "Together these used 4.3 vCPU-minutes."]}}